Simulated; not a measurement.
{"formula": "PdAuBi6", "space_group": "R-3", "property": "Bader charges", "method": {"name": "r²SCAN+rVV10, with Bader's analysis of the density", "program": "our DFT code", "known_error": "In our tests on over 100 crystals, our DFT code's and VASP's mean charges of an element differed by 0.01 e in the median, and by about 0.3 e at most, in perchlorates, where our DFT code's match a calculation with all the electrons."}, "notes": ["A Bader charge is not an oxidation state: in a salt it's usually smaller, and in an alloy it also counts how the atoms share the space.", "Our own script averages the atoms' charges, and gives any maximum of the density on a bond between two like atoms of a non-metal or metalloid to those atoms.", "Electrons between the atoms, as in an electride, count as an atom's unless the density has a maximum there.", "The values leave out spin–orbit coupling."], "values": {"mean_charges_e": {"Pd": -0.58, "Au": -0.7, "Bi": 0.21}, "mean_basin_volumes_Å3": {"Pd": 21.4, "Au": 25.6, "Bi": 29.2}}, "structure": {"cell": {"a": 7.006, "c": 15.675}, "sites": [["Pd", "3a", 0, 0, 0], ["Au", "3b", 0, 0, 0.5], ["Bi", "18f", 0.0104, 0.2917, 0.7489]], "relaxed_in": "r²SCAN+rVV10", "starting_structure": "a calculated one from the Alexandria database"}, "ground_state": {"method": "r²SCAN+rVV10", "program": "our DFT code", "energy_above_hull_meV_per_atom": 64, "magnetic_order": "none"}, "notes_on_the_results": {"notes": ["The remaining notes are on the crystal's structure and ground state.", "Spin–orbit coupling takes the ground state's density of states at the Fermi level from 0.43 to 0.53 per eV per atom."]}, "run_times": {"this_property": ["Our DFT code, r²SCAN+rVV10 single point with Bader charges (8 atoms, 448 k-points): 13 s on 16 vCPUs (AMD EPYC)."]}}